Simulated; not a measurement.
{"formula": "Ba4Sr2Ca3", "space_group": "C2/m", "property": "relaxed structure and formation energy", "method": {"name": "r²SCAN", "program": "dft", "known_error": "On alloys and other crystals with few anions or none in our tests, it missed measured formation enthalpies by 0.05 eV per atom and volumes by 1.5% on average. Its competing phases and elements may have used any of our builds. Put on one zero, their energies agreed within 0.13 meV per atom in nine of ten, but about one magnetic run in fifty ended in another state."}, "notes": ["A learned potential took the relaxation's first steps, and DFT finished it. No distortion of lower symmetry was looked for, except any that an order of spins or orbitals brings, so the crystal may be unstable against one.", "The hull is built from a list of measured and predicted phases of these elements, in the same method. Most of those were relaxed by a learned potential and then loosely by DFT, which in a few left the potential's cell as it was.", "The states at the Fermi level are averaged over about 0.1 eV.", "A label such as Ba1 counts that element's sites, in the structure's order.", "The formation energy is relative to bcc Ba, fcc Sr (ferromagnetic in r²SCAN, unlike the real metal; the moments lower that metal by about 8 meV per Sr atom) and fcc Ca.", "Our list of phases has no other structure of this formula, so none was compared."], "caution": "Some of these results are doubtful; see the notes after them.", "structure": {"cell": {"a": 20.891, "b": 4.67, "c": 10.857, "beta": 107.84}, "sites": [["Ba", "4i", 0.2146, 0, 0.3247], ["Ba", "4i", 0.4596, 0, 0.6693], ["Sr", "4i", 0.3395, 0, 0.0192], ["Ca", "2a", 0, 0, 0], ["Ca", "4i", 0.1234, 0, 0.6639]], "relaxed_in": "r²SCAN", "before_relaxation": {"source": "a calculated one from the Alexandria database", "space_group": "C2/m", "cell": {"a": 20.22, "b": 4.733, "c": 10.713, "beta": 109.26}, "sites": [["Ba", "4i", 0.2237, 0, 0.3244], ["Ba", "4i", 0.4502, 0, 0.6677], ["Sr", "4i", 0.3394, 0, 0.0189], ["Ca", "2a", 0, 0, 0], ["Ca", "4i", 0.1115, 0, 0.6627]]}}, "values": {"formation_energy_eV_per_atom": -0.001, "energy_above_hull_meV_per_atom": 13, "cohesive_energy_eV_per_atom": 2.0, "band_gap_eV": 0.0, "states_at_fermi_level_per_eV_per_atom": 0.62, "unenhanced_sommerfeld_coefficient_mJ_per_K2_per_mol_of_atoms": 1.46, "density_g_per_cm3": 2.78, "volume_Å3_per_atom": 56.01, "magnetic_order": "ferromagnetic", "kind_of_order_is_decided_in_this_method": false, "net_moment_μB_per_formula_unit": 0.15, "dimensions_of_bonding": 3, "is_polar": false, "nearest_neighbours_Å": {"Sr–Ca": 4.03, "Ba–Ca": 4.08}, "neighbours": {"Ba1": "4 Ca (2 at 4.08, 1 at 4.64 and 1 at 4.78 Å), 3 Sr (2 at 4.25 and 1 at 4.81 Å) and 6 Ba (2 at 4.32, 2 at 4.34 and 2 at 4.67 Å)", "Ba2": "6 Ca (2 at 4.15, 2 at 4.16 and 2 at 4.21 Å), 5 Ba (2 at 4.34, 1 at 4.49 and 2 at 4.67 Å) and 1 Sr at 4.51 Å", "Sr": "4 Ca (2 at 4.03 and 2 at 4.14 Å), 4 Ba (2 at 4.25, 1 at 4.51 and 1 at 4.81 Å) and 4 Sr (2 at 4.32 and 2 at 4.67 Å)", "Ca1": "4 Sr at 4.14 Å, 6 Ba (4 at 4.15 and 2 at 4.78 Å) and 2 Ca at 4.67 Å", "Ca2": "2 Sr at 4.03 Å and 7 Ba at 4.08 to 4.64 Å"}, "lowest_mixture_of_other_formulas": [{"formula": "Ba13Sr2", "space_group": "P-1", "share_of_atoms": 0.513, "formation_energy_eV_per_atom": -0.022, "structure_is_from": "Alexandria"}, {"formula": "Ca", "share_of_atoms": 0.256}, {"formula": "Sr2Ca", "space_group": "P-3m1", "share_of_atoms": 0.231, "formation_energy_eV_per_atom": -0.01, "structure_is_from": "our own calculations"}], "energy_above_that_mixture_meV_per_atom": 13}, "notes_on_the_results": {"notes": ["The magnetic order is undecided, since a rougher run with opposed spins, which are slight within the atomic spheres, ended near or below parallel spins and wasn't followed up. DFT often gives a metal weak moments that the real one lacks, so this one's may not be real."]}, "run_times": {"relaxation_and_ground_state": ["The learned potential PET-MAD, first guess at the structure, which DFT may not use (9 atoms): 11 s on 4 vCPUs (AMD EPYC).", "r²SCAN single point, 3 runs (9 atoms): from 18 s (80 k-points, light settings) to 45 s (24 k-points, spin-polarised) on 4 vCPUs (AMD EPYC), summing to 81 s.", "r²SCAN single point, 14 runs (spin-polarised, light settings): from 28 s to 97 s (both of those: 9 atoms, 80 k-points) on 16 vCPUs (AMD EPYC), summing to 13 min.", "r²SCAN relaxation, 5 runs: from 15 s (9 atoms, 200 k-points, 2 steps) to 4.9 min (18 atoms, 48 k-points, spin-polarised, 7 steps) on 16 vCPUs (AMD EPYC), summing to 9.3 min.", "r²SCAN single point with band energies (9 atoms, 192 k-points, bands at 156 k-points, spin-polarised): 85 s on 16 vCPUs (AMD EPYC).", "Together these used 6.4 vCPU-hours."]}}